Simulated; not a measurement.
{"material": "amorphous Ge₄₀Te₆₀", "family": "selector and phase-change alloys", "design": {"base": "Ge", "second": "Te", "second_percent": 60, "third": null, "third_percent": 0, "fourth": null, "fourth_percent": 0}, "nominal_atomic_percent": {"Ge": 40.0, "Te": 60.0}, "method": "One cell of this glass, which learned potentials quenched from the melt and DFT then relaxed. One cell's values scatter about the glass's. The melts were cooled under a load, which was chosen to bring six trial glasses near their measured densities. So fast a quench leaves more disorder than a real glass has, and the composition may really crystallise or unmix. VASP then calculated the cells in r²SCAN+rVV10 at one k-point, without spin. A cell counts as relaxed if no force is over 0.15 eV/Å. A learned potential proposes how the ions follow a strain or a field, and directions in which it slides are pinned. That can leave one cell's modulus a fifth too high. The moduli are Voigt's averages, an upper bound. Neighbours are counted within 0.4 Å of the sum of their covalent radii but not across four-membered rings, and their means are over the atoms. The mean bond length averages each kind of bond's median. The formation energy is from the elements' crystals and molecules, whose runs had their own cutoff and k-meshes, with no correction. The electrons' responses are plain r²SCAN's. The spectrum is of independent electrons on a finer mesh, with the empty bands raised by HSE06's shift. Tauc's line is fitted where α is 100,000 to 400,000 per cm. The index is at 1550 nm, from that spectrum alone. The index leaves out the defects' absorption, below the Tauc gap or under 0.25 eV in r²SCAN. A nearly gapless cell's index can be a fifth from the others'.", "check_against_measurements": {"summary": "Against measurements on chalcogenide films and glasses, this method's mean error, and its root-mean-square error in a change, were: density 3% low and 4% (32 cases, and 1 with no value); Young's modulus 14% low and 20% (32 cases); index 7% high and 11% (18 cases); dielectric constant κ 4% high and 24% (8 cases, and 2 with no value); Tauc gap 22% low and 29% (27 cases). Over amorphous materials of all sorts, they were 1% high and 2% for 50 bond lengths, and 1% high and 13% for 53 coordination numbers. Between like materials the Tauc gap did no better than predicting no change. There were too few cases to judge dielectric constant κ. No formation energy or thermal conductivity was compared.", "properties": {"density": {"bar": "met", "least_change_taken_as_resolved": "10%"}, "Young's modulus": {"bar": "missed, with an error in a change of 20%, against a bar of 13% and 44% for predicting no change", "least_change_taken_as_resolved": "22%"}, "refractive index": {"bar": "missed, with an error in a change of 11%, against a bar of 3.5% and 22% for predicting no change", "least_change_taken_as_resolved": "13%"}, "mean bond length": {"bar": "missed, with an error in a change of 2.7% among films, against a bar of 2% and 22% for predicting no change", "least_change_taken_as_resolved": "4%"}, "mean coordination number": {"bar": "missed, with an error in a change of 13% (15% among films), against a bar of 10% and 69% for predicting no change", "least_change_taken_as_resolved": "17%"}}, "failed": {"Tauc gap, between like materials": "an error in a change of 29%, against a bar of 9% and 24% for predicting no change"}}, "atoms_in_the_cell": {"Ge": 40, "Te": 60}, "density_g_per_cm3": 5.562, "youngs_modulus_gpa": 24.613, "mean_coordination": 2.9, "mean_bond_length_angstrom": 2.731, "formation_energy_ev_per_atom": 0.057, "refractive_index": 4.767, "bulk_modulus_gpa": 18.272, "shear_modulus_gpa": 9.648, "hse06_gap_between_levels_at_gamma_ev": 0.426, "failures": ["It gave no response to a field. Its gap in r²SCAN is under 0.25 eV, which is too narrow for a finite field."], "structure_from_the_learned_potential": {"cubic_cell_side_angstrom": 14.617, "positions_angstrom": {"Ge": [[11.43, 7.492, 14.068], [14.475, 0.249, 2.172], [2.96, 1.812, 7.347], [4.602, 9.933, 1.693], [7.133, 7.36, 14.376], [11.152, 10.52, 3.039], [9.317, 11.105, 8.874], [12.325, 1.74, 5.057], [12.346, 4.167, 9.131], [0.685, 2.105, 10.353], [8.787, 7.456, 2.949], [0.298, 13.56, 12.506], [7.627, 10.091, 4.53], [4.779, 7.542, 2.871], [8.58, 1.123, 4.399], [14.203, 9.955, 12.494], [12.151, 5.525, 12.735], [9.506, 4.175, 6.606], [3.153, 1.126, 13.118], [4.776, 0.16, 4.723], [6.295, 10.759, 13.113], [2.444, 12.01, 3.772], [10.333, 14.291, 10.529], [6.051, 6.943, 7.9], [13.37, 13.365, 9.041], [2.398, 7.848, 8.503], [7.478, 2.584, 12.262], [5.581, 10.112, 9.055], [1.149, 3.623, 14.487], [6.923, 12.837, 2.138], [10.516, 7.708, 10.647], [0.513, 12.334, 5.517], [4.334, 4.968, 14.133], [1.157, 8.587, 4.741], [6.168, 2.998, 6.704], [10.936, 13.713, 2.114], [1.191, 5.728, 2.667], [2.241, 11.157, 10.791], [6.168, 0.153, 9.71], [12.92, 9.66, 7.322]], "Te": [[6.553, 0.861, 2.516], [3.875, 2.814, 5.115], [9.634, 8.882, 12.787], [4.863, 11.819, 10.93], [3.752, 9.712, 7.239], [13.139, 4.233, 4.731], [9.193, 13.111, 0.217], [6.891, 0.394, 6.563], [11.179, 1.647, 2.64], [6.414, 4.904, 12.085], [0.352, 11.323, 8.06], [12.842, 2.206, 11.139], [5.121, 11.738, 4.186], [9.405, 2.7, 13.987], [13.84, 7.201, 3.471], [2.946, 13.879, 7.038], [10.526, 5.925, 1.392], [4.708, 2.454, 9.191], [13.069, 8.322, 10.422], [8.699, 12.215, 11.117], [14.422, 0.247, 5.847], [1.912, 6.345, 0.267], [13.376, 10.497, 4.716], [5.013, 12.419, 0.239], [9.562, 8.516, 8.415], [7.974, 9.54, 1.507], [10.243, 5.059, 10.875], [13.398, 8.967, 0.225], [2.165, 8.482, 11.053], [10.644, 1.821, 7.103], [7.767, 4.822, 8.506], [13.181, 12.572, 1.494], [0.644, 3.187, 2.949], [2.371, 3.483, 11.888], [6.274, 8.052, 10.378], [14.052, 5.728, 10.883], [1.881, 10.02, 2.161], [9.878, 12.634, 4.199], [14.532, 0.959, 14.146], [0.692, 3.074, 7.936], [4.731, 8.629, 13.81], [2.492, 14.202, 2.416], [11.434, 5.861, 6.722], [1.771, 11.617, 13.465], [3.684, 2.606, 0.707], [0.183, 7.371, 7.201], [10.115, 8.763, 4.86], [8.082, 3.857, 4.463], [2.993, 6.385, 4.47], [3.734, 5.636, 8.364], [12.787, 4.136, 0.152], [10.693, 0.348, 13.243], [6.681, 7.5, 4.762], [5.855, 0.562, 12.536], [1.621, 14.268, 10.324], [6.002, 5.54, 1.583], [7.198, 11.316, 7.335], [11.148, 12.377, 7.597], [12.73, 12.321, 11.622], [8.508, 1.698, 9.967]]}}, "structure_relaxed_by_dft": {"cubic_cell_side_angstrom": 14.664, "positions_angstrom": {"Ge": [[11.584, 7.518, 13.962], [14.51, 0.341, 2.218], [3.05, 1.723, 7.376], [4.662, 10.113, 1.704], [7.057, 7.499, 14.388], [11.203, 10.573, 3.014], [9.306, 11.048, 8.856], [12.298, 1.862, 5.076], [12.43, 4.175, 9.101], [0.699, 2.095, 10.399], [8.715, 7.504, 2.928], [0.255, 13.505, 12.623], [7.667, 10.205, 4.729], [4.807, 7.662, 2.906], [8.544, 1.09, 4.384], [14.331, 9.975, 12.348], [12.272, 5.471, 12.715], [9.451, 4.21, 6.676], [3.148, 1.042, 13.217], [4.756, 0.141, 4.663], [6.162, 10.8, 12.975], [2.439, 12.102, 3.865], [10.31, 14.28, 10.495], [6.132, 6.967, 7.993], [13.39, 13.38, 9.145], [2.434, 7.775, 8.558], [7.531, 2.464, 12.229], [5.549, 10.149, 9.127], [1.187, 3.696, 14.614], [7.037, 12.905, 2.093], [10.509, 7.664, 10.61], [0.525, 12.501, 5.582], [4.451, 5.072, 14.217], [1.117, 8.717, 4.928], [6.186, 2.994, 6.753], [10.97, 13.817, 2.121], [1.184, 5.873, 2.789], [1.947, 10.818, 10.981], [6.194, 14.617, 9.76], [12.813, 9.813, 7.34]], "Te": [[6.574, 0.851, 2.458], [3.903, 2.817, 5.147], [9.666, 8.86, 12.754], [4.589, 11.846, 10.924], [3.754, 9.653, 7.276], [13.1, 4.391, 4.779], [9.333, 13.097, 0.159], [6.861, 0.338, 6.486], [11.208, 1.719, 2.618], [6.404, 4.791, 12.145], [0.328, 11.361, 8.056], [12.916, 2.262, 11.18], [5.162, 11.867, 4.13], [9.533, 2.635, 13.889], [13.877, 7.407, 3.511], [3.006, 13.83, 6.994], [10.708, 5.993, 1.279], [4.765, 2.292, 9.265], [13.071, 8.3, 10.372], [8.597, 12.242, 11.05], [14.399, 0.352, 5.947], [1.951, 6.365, 0.369], [13.342, 10.668, 4.774], [5.08, 12.5, 0.218], [9.604, 8.47, 8.331], [7.792, 9.598, 1.46], [10.312, 5.018, 10.874], [13.475, 9.112, 0.047], [2.463, 8.194, 11.171], [10.653, 1.861, 7.166], [7.795, 4.868, 8.677], [13.234, 12.68, 1.533], [0.637, 3.325, 2.946], [2.388, 3.402, 11.959], [6.458, 8.15, 10.464], [14.168, 5.753, 10.856], [1.978, 10.102, 2.255], [9.819, 12.699, 4.153], [0.02, 0.946, 14.208], [0.836, 3.081, 7.981], [4.593, 8.742, 13.957], [2.478, 14.294, 2.5], [11.388, 5.911, 6.727], [1.765, 11.635, 13.637], [3.809, 2.673, 0.635], [0.206, 7.359, 7.246], [10.089, 8.885, 4.837], [8.086, 3.819, 4.482], [3.009, 6.546, 4.555], [3.842, 5.591, 8.411], [12.97, 4.223, 0.237], [10.793, 0.255, 13.207], [6.681, 7.612, 4.849], [5.968, 0.409, 12.582], [1.552, 14.288, 10.422], [6.079, 5.644, 1.637], [7.181, 11.398, 7.338], [11.229, 12.308, 7.653], [12.738, 12.218, 11.635], [8.51, 1.597, 9.893]]}}, "run_times": ["melt and quench on a learned NEP in LAMMPS, and an anneal on PET-MAD-S 1.6, 6 runs (100 atoms): 1,169 to 1,546 s each on 4 vCPUs (AMD EPYC).", "r²SCAN+rVV10 relaxation in VASP, 6 runs (100 atoms): 440 to 2,478 s each on 16 vCPUs (AMD EPYC, Intel Xeon).", "r²SCAN response to a field in VASP, with no result, 3 runs: 59 to 77 s each on 16 vCPUs (Intel Xeon).", "r²SCAN+rVV10 elastic constants in VASP, 6 runs (100 atoms): 859 to 1,202 s each on 16 vCPUs (Intel Xeon).", "HSE06 levels in VASP, 4 runs (100 atoms): 180 to 220 s each on 16 vCPUs (AMD EPYC, Intel Xeon).", "r²SCAN optical spectrum in VASP, 4 runs (100 atoms): 360 to 454 s each on 16 vCPUs (Intel Xeon).", "r²SCAN response to a field in VASP (100 atoms): 2,493 s on 16 vCPUs (Intel Xeon).", "r²SCAN+rVV10 force constants in VASP (100 atoms): 424 s on 16 vCPUs (Intel Xeon)."]}